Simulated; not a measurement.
{"subject": "Diffusion of one Pb adatom on bare NiSi(010), in the setting Pnma, whose b is the shortest axis", "series": ["Adatoms on bare NiSi(010), in the setting Pnma, whose b is the shortest axis, in which the adatom changes", "Pb adatoms on bare faces of compounds and semiconductors, in which the substrate changes"], "substrate": "The cell has Ni₄₀Si₄₀ and one adatom, in 10.18 × 11.09 Å at 90°, and is 22.1 Å high. The slab was cut from the bulk crystal, with 5 atomic layers. The lowest 2 are held at the bulk's places. Its lattice constants are r²SCAN+rVV10's. This five-layer slab takes a (1×2) distortion of up to 0.5 Å, which is calculated and not a measured one, and an adsorbate can change it. So a structure in which the slab's atoms have moved far can count some of that gain as binding. The clean slab was relaxed in each semilocal method, also from one random shake, which found nothing lower by over 0.02 eV.", "method": {"r²SCAN+rVV10": "Plane-wave PAW in the DFT code, with a cutoff of 510 eV (the middle of a smooth one), 3 × 3 k-points centred on Γ, Gaussian smearing of 0.15 eV extrapolated to zero, and a dipole correction. Sites and saddles were run without spin, unless a test of each found a lower magnetic state. Each site and saddle is converged to 0.03 eV/Å on DFT's own forces, and each saddle's DFT curvature along its path is negative or nearly zero, unless a doubt says otherwise. Forces had an SCF tolerance of 1e-6 eV an atom, which is looser than the default. Each energy had the default, and the program's search for lower electronic states.", "rev-vdW-DF2": "Converged in the same way in the same cell, with a cutoff of 420 eV. Its points began at r²SCAN+rVV10's, and it had no search of its own for other sites or paths.", "RPBE": "Converged in the same way in the same cell, with a cutoff of 420 eV. Its points began at r²SCAN+rVV10's, and it had no search of its own for other sites or paths.", "search": "The learned potential PET-OMat-S v1.0.0 and then PET-MAD-S v1.6.0, corrected to this case's 55 r²SCAN+rVV10 points, proposed the structures. From 25 unlike places it found 2 sites and traced 5 paths between sites. Exchange with the surface's atoms isn't covered. Every energy here is DFT's, but which sites a saddle joins, and the stability of each point in other directions, rest on that corrected potential.", "left_out": "The energies have no zero-point or thermal part, and no spin–orbit coupling. The cell is neutral, and the surface has no defects but those named."}, "known_errors": ["Against 87 measured barriers on flat faces, mostly of metals, r²SCAN+rVV10's median error is 26% (0.08 eV), more often too high than too low, which misses our mark of 20%. Between cases that share an adatom or a substrate and differ by over 0.1 eV, it has the right order in 169 of 186 pairs, with a mean error of 47% of the mean difference. The measurements have errors too, and those of different laboratories sometimes differ severalfold. Only 9 of them aren't on metals (Ge(001), Si(001), TiO2(110), graphene), and there the median error is 31% (0.09 eV), or 26% in PBEsol.", "Against 26 measured adsorption energies of metal atoms, nearly all on metals, r²SCAN+rVV10's median error is 26% (0.53 eV; always guessing the measured median gives 15%), and it binds too strongly in 21. That misses our mark of 10%.", "A harder search from other starts, begun on another potential, was made for 19 random cases of this sort (4 slower ones, on the less symmetric faces above all, had not ended, and may do worse). It changed 1 of 18 barriers by over 0.03 eV (+0.12 eV), and 3 more had a value in only one of the searches. Rearranged structures are only met by chance, and it met one over 0.1 eV below the usual search's lowest in 4 of those cases. In one its lowest site was 0.1 eV (3%) lower.", "Thicker or wider slabs of this sort weren't tried with an adatom."], "meanings": "An adsorption energy is from the clean slab and the free atom, and is negative where the atom binds. A barrier for hopping is the highest saddle on the lowest route that was found from the adatom's lowest site to a copy of it, less that site's energy. A structure counts as rearranged, and not as a site, if an atom of the slab has left its place, or if the adatom lies over 2 Å below where it would touch the slab from above (by covalent radii).", "doubts": ["Some of these results are doubtful; see the notes after them."], "energies_eV": {"barrier for hopping, in the easiest direction": {"r²SCAN+rVV10": 0.573, "rev-vdW-DF2": 0.504, "RPBE": 0.444}, "barrier for hopping, in any other direction": {"r²SCAN+rVV10": 0.676, "rev-vdW-DF2": 0.58, "RPBE": 0.57}, "adsorption energy": {"r²SCAN+rVV10": -4.0, "rev-vdW-DF2": -3.921, "RPBE": -3.307}}, "agreement_between_methods": ["The barrier for hopping spans 0.129 eV among these 3 methods, or 25% of their mean size.", "The adsorption energy spans 0.693 eV among these 3 methods, or 19% of their mean size.", "They agree on the sign of each energy that more than one of them gives."], "rates_per_second": {"about": "At 25, 100, 250 and 400 °C, for crossing one copy of that saddle from the site that its barrier counts from, by transition-state theory with no tunnelling or recrossing. Every method takes r²SCAN+rVV10's prefactors, which treat the adatom alone, on a held slab, as a quantum harmonic oscillator. The prefactors haven't been checked against measurements, and an error of 0.1 eV in a barrier changes a rate 49-fold at 25 °C and 5.6-fold at 400 °C.", "hopping, in the easiest direction": {"prefactor": "1.5e12, 1.5e12, 1.5e12, 1.5e12 (from vibrations of 1.7, 2.2 and 2.4 THz at the site, and 2.2 and 2.5 THz across the saddle)", "r²SCAN+rVV10": "3.2e2, 2.8e4, 4.6e6, 7.8e7", "rev-vdW-DF2": "4.6e3, 2.4e5, 2.1e7, 2.6e8", "RPBE": "4.8e4, 1.5e6, 8.1e7, 7.2e8", "fastest_over_slowest": "1.5e2, 55, 17, 9.2"}, "hopping, in any other direction": {"prefactor": "1.6e12, 1.6e12, 1.6e12, 1.6e12 (from vibrations of 1.7, 2.2 and 2.4 THz at the site, and 1.7 and 3.3 THz across the saddle)", "r²SCAN+rVV10": "5.8e0, 1.2e3, 4.8e5, 1.3e7", "rev-vdW-DF2": "2.4e2, 2.3e4, 4.0e6, 7.1e7", "RPBE": "3.6e2, 3.1e4, 5.0e6, 8.4e7", "fastest_over_slowest": "62, 27, 10, 6.2"}}, "routes_in_r²SCAN+rVV10": {"barrier for hopping, in the easiest direction": "On the corrected potential the route has 2 moves, of 3.0 and 3.0 Å, and advances by (5.1, 0.0) Å.", "barrier for hopping, in any other direction": "On the corrected potential the route has 4 moves, of 3.0, 4.6, 3.1 and 4.6 Å, and advances by (0.0, -11.1) Å."}, "sites_and_saddles_in_r²SCAN+rVV10": {"lowest site": {"nearest_neighbours_A": "1 Ni at 2.72, 1 Si at 2.73, 1 Si at 2.83, 1 Ni at 3.25", "height_over_the_clean_slab's_outermost_atom_A": 1.6, "most_displaced_atom_of_the_slab": "Si, by 0.13 Å", "adatom's_Bader_charge_e": 0.4, "adatom's_Hirshfeld_moment_muB": 0.0, "change_in_the_work_function_eV": -0.34, "atoms_around_the_adatom_A": "Pb 0.00 0.00 0.00; Ni 1.05 1.93 -1.59; Si 0.23 -2.28 -1.49; Si -2.34 0.48 -1.51; Ni 1.16 -0.54 -2.98; Si 2.79 0.54 -1.57; Si -0.47 1.11 -3.06; Ni -1.35 -1.12 -3.01; Ni -1.46 2.74 -1.70"}, "saddle of the hop in the easiest direction": {"energy_over_the_lowest_site_eV": 0.573, "nearest_neighbours_A": "1 Si at 2.68, 1 Si at 2.73", "height_over_the_clean_slab's_outermost_atom_A": 1.99, "most_displaced_atom_of_the_slab": "Si, by 0.09 Å", "adatom's_Bader_charge_e": 0.37, "adatom's_Hirshfeld_moment_muB": 0.0, "change_in_the_work_function_eV": -0.36, "adatom's_rough_share_of_the_motion_along_the_path": 0.96, "atoms_around_the_adatom_A": "Pb 0.00 0.00 0.00; Si 1.29 1.31 -1.95; Si -1.34 -1.41 -1.91; Ni -0.48 2.69 -2.03; Ni -0.36 0.23 -3.40; Ni 2.04 -2.81 -2.03; Si 0.51 -1.99 -3.46; Ni 2.17 -0.36 -3.42"}, "saddle of the hop in another direction": {"energy_over_the_lowest_site_eV": 0.676, "nearest_neighbours_A": "1 Ni at 2.57, 1 Si at 2.67", "height_over_the_clean_slab's_outermost_atom_A": 2.23, "most_displaced_atom_of_the_slab": "Ni, by 0.87 Å", "adatom's_Bader_charge_e": 0.41, "adatom's_Hirshfeld_moment_muB": 0.0, "change_in_the_work_function_eV": -0.41, "adatom's_rough_share_of_the_motion_along_the_path": 0.97, "atoms_around_the_adatom_A": "Pb 0.00 0.00 0.00; Ni 0.37 -0.95 -2.36; Si -0.56 1.56 -2.10; Ni -2.17 -0.06 -2.25; Ni 2.81 -0.09 -2.26; Si 2.17 -2.35 -2.29; Si 1.29 0.79 -3.67; Si -0.38 -3.41 -2.28"}}, "clean_surface": {"work_function_eV": {"r²SCAN+rVV10": 4.83, "rev-vdW-DF2": 4.97, "RPBE": 4.65}, "top_layer's_d_band_centre_from_the_Fermi_level_eV": {"r²SCAN+rVV10": {"Ni": -1.93}}}, "free_atom": {"moment_muB": {"r²SCAN+rVV10": 2.0, "rev-vdW-DF2": 2.0, "RPBE": 2.0}, "has_fractional_occupations_in": ["rev-vdW-DF2"]}, "notes_on_the_results": {"doubts": ["At the saddle of the hop in another direction an atom far from the adatom has moved by 0.8 Å, so its energy probably depends on the cell's size."]}, "run_times": ["r²SCAN+rVV10 relaxation of a clean slab (80 atoms): 416 s on 16 vCPUs (AMD EPYC).", "search for sites and paths on the learned potential PET-OMat-S v1.0.0 (81 atoms): 326 s on 8 vCPUs (Intel Xeon).", "r²SCAN+rVV10 single points that steer the search in the DFT code, 11 runs (81 atoms): 11 to 22 s each on one H100.", "search for sites and paths on the learned potential PET-MAD-S v1.6.0, corrected to the DFT points so far, 5 runs (81 atoms): 131 to 1,120 s each on 8 vCPUs (AMD EPYC, Intel Xeon).", "r²SCAN+rVV10 points that settle a minimum, and its search for lower states, in the DFT code, 2 runs (81 atoms): 36 to 40 s each on one H100.", "r²SCAN+rVV10 points that settle a saddle, and its search for lower states, in the DFT code, 4 runs (81 atoms): 49 to 92 s each on one H100.", "r²SCAN+rVV10 single point of a clean slab, with the search for lower states, in the DFT code (80 atoms): 361 s on 16 vCPUs (AMD EPYC).", "r²SCAN+rVV10 states of a free atom in the DFT code (1 atoms): 174 s on 8 vCPUs (AMD EPYC).", "r²SCAN+rVV10 single points for the adatom's vibrations in the DFT code, 3 runs (81 atoms): 21 to 22 s each on one H100.", "rev-vdW-DF2 relaxation of a clean slab, 2 runs (80 atoms): 69 to 359 s each on 16 vCPUs (AMD EPYC).", "rev-vdW-DF2 single point of a clean slab, with the search for lower states, in the DFT code (80 atoms): 268 s on 16 vCPUs (AMD EPYC).", "rev-vdW-DF2 states of a free atom in the DFT code (1 atoms): 44 s on 8 vCPUs (AMD EPYC).", "rev-vdW-DF2 points that settle a saddle, and its search for lower states, in the DFT code, 3 runs (81 atoms): 37 to 42 s each on one H100.", "rev-vdW-DF2 points that settle a minimum, and its search for lower states, in the DFT code, 2 runs (81 atoms): 35 to 44 s each on one H100.", "RPBE relaxation of a clean slab, 2 runs (80 atoms): 72 to 284 s each on 16 vCPUs (AMD EPYC).", "RPBE single point of a clean slab, with the search for lower states, in the DFT code (80 atoms): 242 s on 16 vCPUs (AMD EPYC).", "RPBE states of a free atom in the DFT code (1 atoms): 34 s on 8 vCPUs (AMD EPYC).", "RPBE points that settle a saddle, and its search for lower states, in the DFT code, 3 runs (81 atoms): 29 to 57 s each on one H100.", "RPBE points that settle a minimum, and its search for lower states, in the DFT code, 2 runs (81 atoms): 31 to 33 s each on one H100."]}